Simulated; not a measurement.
{"material": "amorphous Ta₀.₆La₀.₄O₂.₁ on Si", "family": "amorphous insulators on silicon, germanium and other cubic channels", "design": {"channel": "Si", "host": "Ta", "guest": "La", "share": 0.4, "nitrogen": 0}, "what": "one cell of amorphous Ta₀.₆La₀.₄O₂.₁", "formula": "La12Ta18O63", "method": "Quenched from the melt with the learned potential PET-MAD, which also gave the vibrations, and relaxed with its cell in r²SCAN (our DFT code). The gap with vibrations is from one snapshot, so its difference from the gap at rest is noisy. A gap is at Γ. It passes over one filled level for every 20 anions, and up to as many empty ones that are spread over fewer than ten atoms. The optical permittivity is from r²SCAN in VASP.", "check_against_measurements": {"summary": "This method failed its check, against internal photoemission from one group on 12 channels and photoemission from seven groups on silicon. Between channels, a change in the insulator's conduction edge over the channel's valence edge was 0.68 eV off (root mean square), where 0.5 was allowed and predicting no change gives 0.70. A change of insulator was 0.69 eV off for electrons, against 0.64, and 0.87 for holes, against 0.92. Without silica, both were about twice as far off as predicting no change. Against internal photoemission, the conduction edges of insulators other than silica lay 0.5 eV too low on silicon, on average, and 0.5 eV too high on germanium. Barriers for holes were 0.7 eV too high on average, and Al₂O₃'s and HfO₂'s on silicon 0.9 to 2.3 eV too high. Nine of the alloy channels weren't compared, SiGe among them. The channel's gap, which the barrier for electrons subtracts, is unchecked, as are the density, the permittivity and the bonds.", "properties": {}}, "caveats": ["By our own rule, a cell is partly crystallised if its cations' strongest Bragg peak is over half a perfect crystal's. Glassy ones have 0.15 to 0.4 of it, and some lie between.", "The hybrid's gaps of these glasses can miss those of real films by about 2 eV either way. Silica's is 9.9 eV against a measured 8.9 (Afanas'ev and Stesmans, 2000)."], "quench_ps": 13.8, "partly_crystallised": false, "density_g_cm3": 6.964, "optical_permittivity_zz": 4.048, "gap_ev": {"r2scan": 4.32, "hse06": 5.391, "dielectric_dependent_pbe0": 6.132, "dielectric_dependent_pbe0_with_vibrations": 5.934}, "cations": {"La": {"anions_around": 7.833, "median_bond_angstrom": 2.524}, "Ta": {"anions_around": 5.667, "median_bond_angstrom": 1.967}}, "largest_force_left_ev_angstrom": 0.015, "structure_from_learned_potential": {"lattice_angstrom": [[11.384, 0.0, 0.0], [0.0, 11.384, 0.0], [0.0, 0.0, 11.384]], "sites_fractional": [["O", 0.0382, 0.9558, 0.2791], ["La", 0.6144, 0.0653, 0.4356], ["O", 0.6963, 0.4466, 0.7336], ["O", 0.7101, 0.2453, 0.4529], ["O", 0.8485, 0.5198, 0.9387], ["O", 0.2018, 0.5095, 0.0517], ["O", 0.8926, 0.1325, 0.0779], ["O", 0.1651, 0.2508, 0.6233], ["La", 0.78, 0.7403, 0.9125], ["Ta", 0.3286, 0.7626, 0.7493], ["Ta", 0.6859, 0.382, 0.3568], ["Ta", 0.5978, 0.5725, 0.0825], ["O", 0.093, 0.9937, 0.5133], ["O", 0.016, 0.9926, 0.9169], ["O", 0.0623, 0.6175, 0.2428], ["Ta", 0.8998, 0.1277, 0.9061], ["Ta", 0.0628, 0.8657, 0.8174], ["La", 0.1851, 0.4619, 0.2649], ["O", 0.6699, 0.4182, 0.0672], ["O", 0.8218, 0.3819, 0.2745], ["O", 0.5257, 0.0982, 0.0276], ["O", 0.7874, 0.6758, 0.6113], ["O", 0.675, 0.8597, 0.4798], ["La", 0.4773, 0.2973, 0.087], ["O", 0.4096, 0.3934, 0.6672], ["Ta", 0.0781, 0.1199, 0.6372], ["Ta", 0.064, 0.7911, 0.2359], ["La", 0.251, 0.057, 0.9423], ["O", 0.9097, 0.8592, 0.4667], ["O", 0.2654, 0.3896, 0.4459], ["O", 0.32, 0.6121, 0.2904], ["O", 0.8019, 0.2753, 0.8796], ["La", 0.5456, 0.5623, 0.6175], ["La", 0.3141, 0.6939, 0.0565], ["O", 0.1609, 0.8108, 0.1137], ["Ta", 0.7803, 0.8656, 0.6054], ["O", 0.5989, 0.203, 0.683], ["O", 0.1441, 0.4394, 0.8179], ["Ta", 0.7239, 0.4239, 0.8946], ["O", 0.5569, 0.2876, 0.2869], ["O", 0.9505, 0.876, 0.6832], ["O", 0.9414, 0.1488, 0.527], ["O", 0.8029, 0.0235, 0.3418], ["O", 0.0041, 0.1864, 0.3045], ["Ta", 0.0658, 0.816, 0.5332], ["O", 0.0571, 0.2323, 0.9527], ["O", 0.6215, 0.8699, 0.9859], ["O", 0.5852, 0.9528, 0.2484], ["O", 0.4301, 0.1706, 0.4636], ["O", 0.7361, 0.024, 0.6212], ["Ta", 0.1588, 0.3751, 0.9637], ["O", 0.1676, 0.1114, 0.1207], ["Ta", 0.4755, 0.2734, 0.7582], ["La", 0.5915, 0.0014, 0.7945], ["O", 0.734, 0.672, 0.1081], ["O", 0.4363, 0.8763, 0.7174], ["O", 0.0534, 0.3611, 0.1295], ["O", 0.2951, 0.2872, 0.9668], ["O", 0.694, 0.8283, 0.7438], ["O", 0.4927, 0.4565, 0.4248], ["O", 0.2209, 0.8375, 0.8777], ["La", 0.7436, 0.8043, 0.2921], ["Ta", 0.0329, 0.1935, 0.1409], ["O", 0.1437, 0.7858, 0.3955], ["O", 0.1641, 0.799, 0.672], ["La", 0.1836, 0.4606, 0.6229], ["La", 0.8912, 0.5413, 0.1613], ["Ta", 0.9554, 0.0476, 0.3891], ["O", 0.5167, 0.7077, 0.1819], ["Ta", 0.872, 0.5731, 0.516], ["O", 0.445, 0.5069, 0.1019], ["O", 0.9118, 0.7824, 0.176], ["O", 0.3936, 0.6809, 0.8726], ["Ta", 0.4022, 0.31, 0.39], ["O", 0.9832, 0.7475, 0.8887], ["O", 0.331, 0.3007, 0.2421], ["Ta", 0.48, 0.6069, 0.3192], ["O", 0.0238, 0.6502, 0.5487], ["O", 0.5487, 0.3392, 0.8898], ["O", 0.6292, 0.5284, 0.2622], ["O", 0.1552, 0.0267, 0.7489], ["O", 0.6228, 0.5858, 0.918], ["La", 0.8062, 0.2803, 0.6306], ["O", 0.3757, 0.909, 0.0618], ["O", 0.5233, 0.6889, 0.4467], ["Ta", 0.5292, 0.9499, 0.0927], ["O", 0.4001, 0.1371, 0.8057], ["O", 0.7804, 0.0269, 0.8782], ["O", 0.9556, 0.1643, 0.7469], ["O", 0.3439, 0.636, 0.6417], ["O", 0.8494, 0.6225, 0.3613], ["O", 0.9462, 0.4326, 0.5706], ["O", 0.7201, 0.4731, 0.498]]}, "structure_after_r2scan": {"lattice_angstrom": [[11.563, 0.065, -0.096], [0.065, 10.622, 0.313], [-0.096, 0.313, 11.526]], "sites_fractional": [["O", 0.0422, 0.0055, 0.2496], ["La", 0.6037, 0.0607, 0.43], ["O", 0.6844, 0.4645, 0.7409], ["O", 0.6763, 0.2507, 0.4838], ["O", 0.8387, 0.5283, 0.9473], ["O", 0.2454, 0.4408, 0.0756], ["O", 0.9049, 0.1219, 0.0762], ["O", 0.1586, 0.2546, 0.6336], ["La", 0.8207, 0.7833, 0.9426], ["Ta", 0.3241, 0.736, 0.7455], ["Ta", 0.6683, 0.384, 0.3651], ["Ta", 0.604, 0.5975, 0.0862], ["O", 0.1033, 0.0139, 0.5028], ["O", 0.9853, 0.9531, 0.9023], ["O", 0.0819, 0.636, 0.1785], ["Ta", 0.896, 0.1246, 0.9092], ["Ta", 0.0671, 0.8519, 0.7988], ["La", 0.168, 0.4455, 0.275], ["O", 0.6736, 0.4332, 0.0812], ["O", 0.7999, 0.3588, 0.2874], ["O", 0.4663, 0.092, 0.0587], ["O", 0.8288, 0.6816, 0.5995], ["O", 0.6946, 0.8505, 0.4779], ["La", 0.4396, 0.3101, 0.104], ["O", 0.421, 0.3785, 0.6741], ["Ta", 0.0681, 0.1202, 0.6388], ["Ta", 0.0665, 0.8142, 0.2043], ["La", 0.2687, 0.0346, 0.9507], ["O", 0.927, 0.8799, 0.4424], ["O", 0.2557, 0.3995, 0.4625], ["O", 0.3139, 0.6085, 0.2785], ["O", 0.801, 0.2819, 0.8871], ["La", 0.5344, 0.5735, 0.6167], ["La", 0.2783, 0.668, 0.0442], ["O", 0.1617, 0.8662, 0.0903], ["Ta", 0.7959, 0.8672, 0.6077], ["O", 0.5998, 0.2018, 0.739], ["O", 0.1287, 0.4515, 0.8428], ["Ta", 0.7099, 0.4375, 0.9013], ["O", 0.5422, 0.2844, 0.3019], ["O", 0.9647, 0.8913, 0.6575], ["O", 0.9313, 0.1601, 0.525], ["O", 0.8063, 0.0582, 0.337], ["O", 0.0215, 0.2261, 0.3018], ["Ta", 0.0774, 0.8221, 0.5085], ["O", 0.0701, 0.1926, 0.9488], ["O", 0.6248, 0.8832, 0.9964], ["O", 0.5952, 0.9628, 0.249], ["O", 0.4245, 0.1584, 0.4878], ["O", 0.7265, 0.0295, 0.6194], ["Ta", 0.1657, 0.344, 0.9642], ["O", 0.2082, 0.1566, 0.1148], ["Ta", 0.4616, 0.2649, 0.7955], ["La", 0.5909, 0.9797, 0.7881], ["O", 0.75, 0.6785, 0.1217], ["O", 0.4631, 0.8109, 0.7148], ["O", 0.0435, 0.3528, 0.1064], ["O", 0.3113, 0.276, 0.9148], ["O", 0.7283, 0.8144, 0.7479], ["O", 0.4898, 0.4653, 0.4353], ["O", 0.2225, 0.8179, 0.8665], ["La", 0.7603, 0.8167, 0.2866], ["Ta", 0.0505, 0.1657, 0.1459], ["O", 0.1412, 0.8058, 0.3635], ["O", 0.17, 0.7967, 0.6549], ["La", 0.1631, 0.4704, 0.6347], ["La", 0.8818, 0.5003, 0.1518], ["Ta", 0.9551, 0.0763, 0.3863], ["O", 0.5322, 0.7418, 0.1926], ["Ta", 0.8809, 0.5636, 0.5024], ["O", 0.4523, 0.5369, 0.1116], ["O", 0.9155, 0.8316, 0.1482], ["O", 0.3582, 0.6213, 0.8659], ["Ta", 0.393, 0.3136, 0.4192], ["O", 0.9949, 0.7116, 0.8559], ["O", 0.321, 0.3015, 0.2748], ["Ta", 0.4698, 0.6248, 0.3168], ["O", 0.0432, 0.6443, 0.5236], ["O", 0.5439, 0.3467, 0.9158], ["O", 0.6219, 0.5442, 0.2756], ["O", 0.1486, 0.0252, 0.756], ["O", 0.6207, 0.6119, 0.9257], ["La", 0.7828, 0.2758, 0.6495], ["O", 0.3828, 0.8608, 0.0446], ["O", 0.4899, 0.7139, 0.4432], ["Ta", 0.5199, 0.9291, 0.1045], ["O", 0.411, 0.0922, 0.8092], ["O", 0.7731, 0.0224, 0.8854], ["O", 0.9458, 0.1623, 0.7472], ["O", 0.327, 0.6155, 0.6327], ["O", 0.883, 0.6132, 0.3418], ["O", 0.9503, 0.4216, 0.5778], ["O", 0.7247, 0.4877, 0.4955]]}, "run_times": ["r²SCAN and HSE06 on the channel's crystal in our DFT code (8 atoms): 26 s on 16 vCPUs (Intel Xeon).", "melt, quench and vibrations of the glass with PET-MAD, 6 runs (93 atoms): 1,301 to 1,402 s each on 4 vCPUs (AMD EPYC).", "r²SCAN relaxation of the glass in our DFT code, 6 runs (93 atoms): 274 to 782 s each on 16 vCPUs (AMD EPYC, Intel Xeon).", "levels of the glass in our DFT code, once with HSE06 and twice with dielectric-dependent PBE0, 6 runs (93 atoms): 253 to 1,895 s each on 16 vCPUs (AMD EPYC, Intel Xeon).", "melt and quench of the insulator on the channel with PET-MAD, 10 runs (209 atoms): 446 to 1,319 s each on 16 vCPUs (AMD EPYC, Intel Xeon).", "r²SCAN relaxation of the stack in our DFT code, 10 runs (209 atoms): 156 to 554 s each on 16 vCPUs (AMD EPYC, Intel Xeon)."]}